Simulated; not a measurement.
{"formula": "DyPtGa", "space_group": "Pnma", "property": "plasma frequency and Fermi velocity", "method": {"name": "r²SCAN", "program": "Our DFT code and BoltzTraP2 26.3.1", "known_error": "In our tests on 28 metals, its plasma frequencies missed the measured ones by 13% in the median and were mostly too high, most of all in the magnets Fe and FeSn, at 1.7 and 2.6 times the measured."}, "notes": ["BoltzTraP2 interpolated the bands from 1078 irreducible k-points. The sums over the Fermi surface are at 300 K, without spin–orbit coupling. The plasma frequency is Drude's, unscreened. All electrons are taken to have one mean free path λ, which isn't calculated. Correlations that make electrons heavier are left out.", "The remaining notes are on the crystal's structure and ground state.", "Dy is calculated as trivalent, with its 4f electrons held in the core, so their moment and levels are left out. Its PAW file is pslibrary's, regenerated with an added f projector that was set by agreement with VASP.", "The ground state's values with spin–orbit coupling are our DFT code's without it, plus the changes that VASP finds in r²SCAN, since our DFT code can't add it with our PAW files that hold 4f electrons in the core."], "caution": "The crystal's structure or ground state is in some doubt; see the notes after the results.", "values": {"plasma_frequency_eV": 4.13, "rms_fermi_velocity_1e5_m_per_s": 5.04, "resistivity_times_mean_free_path_1e-16_ohm_m2": 15.4, "lowest_plasma_frequency_eV": 3.43, "highest_plasma_frequency_eV": 4.5, "resistivity_times_mean_free_path_along_best_axis_1e-16_ohm_m2": 12.6, "resistivity_times_mean_free_path_along_worst_axis_1e-16_ohm_m2": 22.6}, "structure": {"cell": {"a": 6.883, "b": 4.413, "c": 7.612}, "sites": [["Dy", "4c", 0.014, 0.25, 0.2002], ["Pt", "4c", 0.2783, 0.25, 0.9043], ["Ga", "4c", 0.1749, 0.25, 0.577]], "relaxed_in": "r²SCAN", "starting_structure": "a calculated one from the Materials Project"}, "ground_state": {"method": "r²SCAN", "program": "our DFT code", "energy_above_hull_meV_per_atom": 0, "magnetic_order_without_4f_moments": "none"}, "notes_on_the_results": {"notes": ["The plasma frequency is 4.50 eV along a, 4.36 along b and 3.43 along c, with a root mean square of 4.13. On their own k-mesh, these sums have 0.49 states per eV and atom at the Fermi level.", "The resistivity times λ is 12.6 × 10⁻¹⁶ Ω m² along a, 14.1 along b and 22.6 along c, with a harmonic mean of 15.4.", "The remaining notes are on the crystal's structure and ground state.", "Learned potentials relaxed some other structures of this formula and put them higher, and DFT didn't calculate them, so one may still be lower."]}, "run_times": {"this_property": ["Our DFT code, r²SCAN single point with band energies, 7 runs (12 atoms, 192 k-points): from 11 s (bands at 69 k-points) to 45 s (bands at 1,078 k-points) on 16 vCPUs (AMD EPYC), summing to 2.5 min.", "BoltzTraP2, band interpolation and Boltzmann transport, 4 runs (12 atoms, 8 bands): from 4 s (69 irreducible k-points) to 13 s (1,078 irreducible k-points) on 4 vCPUs (AMD EPYC), summing to 29 s.", "Together these used 42 vCPU-minutes."]}}